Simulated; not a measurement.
{"formula": "Sc4CoGa", "space_group": "C2/c", "property": "a calculation that gave no result", "of": {"calculation": "a calculation of field gradients", "settings": {"element": "Ga", "spin_orbit": false}}, "method": {"name": "a calculation of field gradients, for the crystal as relaxed in r²SCAN", "program": "dft"}, "notes": ["The remaining notes are on the crystal's structure and ground state.", "r²SCAN puts the magnetic metals Cr, Fe and Co too low in energy beside many of their compounds, so one that has been made can seem unstable, most of all where that element is among its competing phases."], "caution": "The crystal's structure or ground state is in some doubt; see the notes after the results.", "structure": {"cell": {"a": 7.876, "b": 11.775, "c": 5.544, "beta": 107.44}, "sites": [["Sc", "8f", 0.1075, 0.1695, 0.0454], ["Sc", "8f", 0.2119, 0.4242, 0.3958], ["Co", "4e", 0, 0.0014, 0.25], ["Ga", "4e", 0, 0.6268, 0.25]], "relaxed_in": "r²SCAN", "starting_structure": "a calculated one from the Alexandria database"}, "ground_state": {"method": "r²SCAN", "program": "dft", "energy_above_hull_meV_per_atom": 82, "magnetic_order": "antiferromagnetic"}, "notes_on_the_results": {"notes": ["The electrons settled in another state when they were calculated again.", "The remaining notes are on the crystal's structure and ground state.", "DFT often gives a metal weak moments that the real one lacks, so this one's may not be real."]}, "run_times": {"this_calculation": ["r²SCAN single point with electric field gradients, 2 runs (24 atoms, 384 k-points, spin-polarised): 5.9 to 13 min each on 16 vCPUs."]}}